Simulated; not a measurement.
{"formula": "CsCaBiI6", "space_group": "P312", "property": "electric field gradients and quadrupole couplings", "method": {"name": "r²SCAN+rVV10", "program": "dft", "known_error": "In our tests on 74 crystals, 83 quadrupole couplings of various elements lay typically 10% from the measured ones, and within 25% four times in five, though small ones can be far off."}, "notes": ["The gradients are for atoms at rest. Vzz is the tensor's principal value of largest size. A coupling is the size of eQVzz/h, for the isotope's tabulated quadrupole moment Q (Stone, IAEA, INDC(NDS)-0833, 2021, and for Bi arXiv:2503.19488). The gradients are calculated with harder PAW data than usual, which can change the gradients at elements other than Bi by about a tenth.", "Spin–orbit coupling is left out, which can move the gradients at and beside Bi and I. In our tests it moved some heavy elements' by next to nothing, and Bi's in Bi₂Se₃ by over half.", "The remaining notes are on the crystal's structure and ground state.", "Without spin–orbit coupling, the gap in r²SCAN+rVV10 of a compound of Pb, Bi or Po can be far wider than the real one, as it is in PbTe and Bi₂Te₃.", "With spin–orbit coupling a gap in r²SCAN+rVV10 is usually too narrow, so it needn't be nearer the real one than the gap without."], "values": {"sites": {"Cs": {"Vzz_1e21_V_per_m2": -1.29, "asymmetry": 0.0, "isotope": "133Cs", "quadrupole_coupling_size_MHz": 0.107, "highest_NQR_line_MHz": 0.023}, "Ca": {"Vzz_1e21_V_per_m2": -0.118, "asymmetry": 0.0, "isotope": "43Ca", "quadrupole_coupling_size_MHz": 0.116, "highest_NQR_line_MHz": 0.025}, "Bi": {"Vzz_1e21_V_per_m2": -2.03, "asymmetry": 0.0, "Vzz_axis": "along c", "isotope": "209Bi", "quadrupole_coupling_size_MHz": 20.7, "highest_NQR_line_MHz": 3.45}, "I": {"Vzz_1e21_V_per_m2": 32.8, "asymmetry": 0.41, "isotope": "127I", "quadrupole_coupling_size_MHz": 545, "highest_NQR_line_MHz": 158}}}, "structure": {"cell": {"a": 8.037, "c": 8.001}, "sites": [["Cs", "1a", 0, 0, 0], ["Ca", "1d", "1/3", "2/3", 0.5], ["Bi", "1f", "2/3", "1/3", 0.5], ["I", "6l", 0.3823, 0.0031, 0.7286]], "relaxed_in": "r²SCAN+rVV10", "starting_structure": "a guess, made by putting other elements into a known structure and scaling its cell"}, "ground_state": {"method": "r²SCAN+rVV10", "program": "dft", "energy_above_hull_meV_per_atom": 52, "magnetic_order": "none"}, "notes_on_the_results": {"notes": ["By Löwdin's projections, Bi's p orbital along the axis of Vzz holds 0.76 electrons, and the two across it 0.75 each on average. These counts move charge from anions to cations, so they compare only between sites with like neighbours, and to about 0.03 electron. In our tests an imbalance of under 0.2 electron followed the gradient poorly."]}, "run_times": {"this_property": ["r²SCAN+rVV10 single point with electric field gradients (9 atoms, 5×5×5 k-mesh, 800 eV cutoff): 3.7 min on 4 vCPUs (Intel Xeon).", "r²SCAN+rVV10 single point (9 atoms, 5×5×5 k-mesh): 91 s on 4 vCPUs (Intel Xeon).", "Together these used 21 vCPU-minutes."]}}